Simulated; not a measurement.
{"formula": "Ba2SbO5", "space_group": "Pnma", "property": "Mössbauer parameters", "of": {"nucleus": "121Sb"}, "method": {"name": "r²SCAN", "program": "dft", "known_error": "In our tests its isomer shifts missed 16 measured ones by 0.5 mm/s on average, and its quadrupole couplings missed 83 measured ones of various elements, three of them Sb's, by 10% in the median."}, "notes": ["The parameters are for atoms at rest. Velocities are for the γ ray of 37.13 keV. The coupling is eQVzz, for the ground level's tabulated quadrupole moment Q of −543 mb (Stone, IAEA, INDC(NDS)-0833, 2021).", "The hyperfine field rests on the calculated magnetic order, leaves out its orbital and dipolar parts, and isn't given as a value. At Sb in Pd₂MnSb it was 15% too large (Phys. Rev. C 13, OSTI 7362589).", "The isomer shift is against InSb, from the density at the nucleus by a straight line that is fitted to the measured shifts of 16 sites. In our tests that line put InSb itself at +0.47 mm/s, and not at zero. How well it ranks similar crystals hasn't been tested.", "Spin–orbit coupling is left out, which can move the gradients at and beside Sb. In our tests it moved some heavy elements' by next to nothing, and Bi's in Bi₂Se₃ by over half.", "The gradients are those of the magnetic state, whose order, uneven filling of the orbitals or slight distortion can give a site a gradient or an asymmetry that the structure's symmetry forbids.", "The remaining notes are on the crystal's structure and ground state.", "r²SCAN can give a metal moments that are too large, or that the real one lacks, and can choose the wrong order."], "caution": "The crystal's structure or ground state is in some doubt; see the notes after the results.", "values": {"sites": {"Sb": {"isomer_shift_mm_per_s": 7.81, "quadrupole_coupling_mm_per_s": 5.61, "Vzz_1e21_V_per_m2": -12.8, "asymmetry": 0.22, "Vzz_axis": "towards a neighbouring O", "contact_hyperfine_field_T": null}}}, "structure": {"cell": {"a": 7.533, "b": 5.766, "c": 11.638}, "sites": [["Ba", "4c", 0.015, 0.25, 0.2213], ["Ba", "4c", 0.3399, 0.25, 0.9174], ["Sb", "4c", 0.3322, 0.25, 0.5617], ["O", "4a", 0, 0, 0], ["O", "4c", 0.2165, 0.25, 0.4106], ["O", "4c", 0.4773, 0.25, 0.6997], ["O", "8d", 0.175, 0.0032, 0.62]], "relaxed_in": "r²SCAN", "starting_structure": "a calculated one from the Alexandria database"}, "ground_state": {"method": "r²SCAN", "program": "dft", "energy_above_hull_meV_per_atom": 104, "magnetic_order": "ferromagnetic"}, "notes_on_the_results": {"notes": ["At Sb the calculation gives a contact hyperfine field of −14.5 T, counted as positive along the crystal's net spin moment.", "By Löwdin's projections, Sb's valence shell holds 0.95 s and 1.79 p electrons, of which the p orbital along the axis of Vzz holds 0.61 electrons, and the two across it 0.59 each on average. These counts move charge from anions to cations, so they compare only between sites with like neighbours, and to about 0.03 electron. In our tests an imbalance of under 0.2 electron followed the gradient poorly. In a few test crystals an s electron was worth about −19 mm/s of shift, and a p electron +1.", "The remaining notes are on the crystal's structure and ground state.", "The ground state's Fermi level lies about 0.5 eV below a gap of about 3.4 eV, with 4 holes between them for every 32 atoms. The crystal's carriers and moments are those of holes in its anions' p bands. A functional without exact exchange spreads such holes too far, and so can a hybrid on the same symmetric structure. A real crystal would probably trap them, on single anions or in bonds between two, and not be a magnetic metal."]}, "run_times": {"this_property": ["r²SCAN single point with electric field gradients, 2 runs (32 atoms, spin-polarised): 74 s (108 k-points) and 2.1 min (210 k-points) on 16 vCPUs (AMD EPYC).", "r²SCAN single point (32 atoms, 180 k-points, spin-polarised): 2.0 min on 16 vCPUs (AMD EPYC).", "Together these used 86 vCPU-minutes."]}}